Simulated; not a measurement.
{"formula": "SrAlGe", "space_group": "P6_3/mmc", "property": "optical response and colour of a metal", "method": {"name": "r²SCAN", "program": "dft", "known_error": "In our tests on 21 metals, its reflectance near 633 nm missed the measured one by 4 percentage points in the median, but by 19 to 28 in copper, TiN and AuAl₂, and in an earlier test by 38 in VN."}, "notes": ["The spectrum is that of independent particles, without local fields or spin–orbit coupling. The free electrons' damping isn't calculated, but taken as 0.1 eV. The transitions between bands are smeared by 0.1 eV, and their lifetimes, which would smooth peaks and dips, are left out.", "A reflectance is a flat surface's at normal incidence, and the colour is that of its mirror reflection in daylight. They and ε are means over polarisations. The film is free-standing and has that mean ε, and the sunlight is AM1.5G. The sphere is far smaller than the wavelength, and a value for a range is a mean over photon energy. The dip is the lowest clear local minimum from 390 to 750 nm, and its place is only rough.", "The lowest plasmon is taken as the first energy at which ε₁ rises through zero with an ε₂ under 2, or under 5 if that zero is sharp. The strongest peak of energy loss can lie far higher. Over 8 eV ε₁ often grazes zero, so the plasmon can be many eV wide, and another zero could have counted. Its energy hasn't been tested against measurement."], "structure": {"cell": {"a": 4.289, "c": 19.204}, "sites": [["Sr", "2a", 0, 0, 0], ["Sr", "2b", 0, 0, 0.25], ["Al", "4f", "1/3", "2/3", 0.137], ["Ge", "4f", "1/3", "2/3", 0.6146]], "relaxed_in": "r²SCAN", "starting_structure": "a calculated one from the Alexandria database"}, "values": {"unscreened_plasma_energy_of_free_electrons_eV": 3.0, "least_unscreened_plasma_energy_over_polarisations_eV": 2.91, "polarisation_of_plasmon_and_onset": "none, as they are those of the mean ε", "lowest_plasmon_eV": 12.71, "interband_onset_eV": null, "reflectance_percent": {"450 nm": 41, "550 nm": 40, "633 nm": 39, "650 nm": 39}, "permittivity_at_633_nm": {"ε1": 11, "ε2": 10}, "dip_in_reflectance": {"wavelength_nm": 670, "reflectance_percent": 38}, "interband_ε2": {"0.5 eV": 13, "0.75 eV": 23, "1 eV": 9.8, "1.25 eV": 6.8, "1.5 eV": 5.6, "2 eV": 10, "3 eV": 15, "5 eV": 6.2}, "colour_CIELAB": {"L*": 70, "a*": 0, "b*": -1, "C*": 1}, "sunlight_absorbed_by_an_opaque_piece_percent": 57, "daylight_through_a_10_nm_film_percent": 32, "width_of_hyperbolic_range_eV": 0.0, "absorption_of_a_small_sphere_in_water_um2_per_um3": {"400 to 700 nm": 13, "700 to 1350 nm": 7.7}, "mean_interband_ε2_from_800_to_2500_nm": 13}, "ground_state": {"method": "r²SCAN", "program": "dft", "energy_above_hull_meV_per_atom": 0, "magnetic_order": "none"}, "notes_on_the_results": {"notes": ["The free electrons' plasma energy is 3.00 eV (2.9 across c and 3.2 along c). The mean ε₁ first rises through zero at 0.51 eV, but with an ε₂ of 21 that is too damped to count as a plasmon. The lowest zero that is sharp, or has little loss, is the plasmon at 12.71 eV.", "Up to 8 eV, the mean ε₂ of the transitions between bands has local peaks of 25 at 0.7 eV and 18 at 2.6 eV. It is already over 1 at 0.3 eV, the lowest energy that is looked at, so no onset is given. A clear window, in which it stays under 1 just above the plasmon, is looked for only where the plasmon lies under 5 eV.", "At 633 nm, depending on the polarisation, it reflects 42% across c and 33% along c, a contrast of 10 points by the unrounded values.", "The absorption of a small sphere of it in water has no strong, clear peak between 0.5 and 5 eV, but rises to 77 μm² per μm³ by 5 eV. The sphere's plasmon needs ε₁ near −3.5 and a small ε₂.", "From 3.29 eV to 6.16 eV, ε₁ is negative for one polarisation and positive for another, and that is the widest of several such stretches. But to count as hyperbolic it has to be larger in size than ε₂ in both, and no such range is 0.05 eV wide. Within that stretch it comes nearest at 3.96 eV, where ε is −7.2 + 14i across c and 4.3 + 8.1i along c."]}, "run_times": {"this_property": ["r²SCAN single point with independent-particle optics (12 atoms, 300 k-points, 161 bands, k·p interpolation between the k-points): 1.8 min on 4 vCPUs (AMD EPYC)."]}}